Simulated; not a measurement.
{"formula": "RbInPu2Br8", "space_group": "P2/m", "property": "magnetic ground state among collinear orders", "method": {"name": "r²SCAN+rVV10", "program": "dft", "known_error": "On compounds of Ce, Yb and the actinides in our tests, it told rightly whether a magnet has a net moment or is an antiferromagnet in 29 of 41, and gave moments to 30 of 43 that have no magnetic order."}, "notes": ["The moments are spins alone, and a site's is that within a sphere whose radius is about 0.4 of its atom's shortest bond.", "The values with spin–orbit coupling rest on a further run, with no atom moved and the spins started along c. All the others leave it out. A small change in an actinide's spin doesn't show that the coupling matters little.", "A partly filled 5f shell has several states in r²SCAN, and a calculation can end in one that is up to 0.1 eV per atom above the lowest, with another gap and another ranking of the magnetic orders.", "The moments on plutonium are the spins alone, without the orbital moment, which opposes the spin and is usually as large or larger. The real moments on plutonium, and their order, may be quite different, or they may vanish. With five 5f electrons plutonium's real moment is about 1 μB at most, and with six it is zero, so a larger spin here doesn't mean a larger real moment.", "r²SCAN puts the filled 5f levels of plutonium too high and the empty ones too low, so the real gap may be much wider than r²SCAN's, as it was by 1.5 to 2 eV in our tests of three dioxides.", "With spin–orbit coupling a gap in r²SCAN+rVV10 is usually too narrow, so it needn't be nearer the real one than the gap without."], "caution": "Some of these results are doubtful; see the notes after them.", "structure": {"cell": {"a": 6.512, "b": 8.876, "c": 7.89, "beta": 89.73}, "sites": [["Rb", "1a", 0, 0, 0], ["In", "1b", 0, 0.5, 0], ["Pu", "2l", 0.5, 0.2524, 0.5], ["Br", "2m", 0.2519, 0, 0.6216], ["Br", "2n", 0.2479, 0.5, 0.628], ["Br", "4o", 0.2832, 0.2596, 0.193]], "relaxed_in": "r²SCAN+rVV10", "starting_structure": "a calculated one from the Alexandria database"}, "values": {"magnetic_order": "antiferromagnetic", "kind_of_order_is_decided_in_this_method": true, "net_moment_μB_per_formula_unit": 0.0, "site_moments_μB": {"Pu": [4.79, -4.79]}, "with_spin_orbit": {"sizes_of_spin_moments_μB": {"Pu": 4.61}}, "without_it_on_the_same_k_points": {"sizes_of_spin_moments_μB": {"Pu": 4.79}}, "list_of_orders": [{"order": "the ground state's order (spins opposed in all of the Pu–Pu pairs at 4.40 Å, all at 4.48 Å, all at 6.51 Å and all at 7.89 Å)", "energy_meV_per_magnetic_atom": -1.9}, {"order": "spins opposed in all of the Pu–Pu pairs at 4.40 Å, all at 4.48 Å, none at 6.51 Å and none at 7.89 Å", "energy_meV_per_magnetic_atom": -1.6}, {"order": "spins opposed in all of the Pu–Pu pairs at 4.40 Å, all at 4.48 Å, none at 6.51 Å and all at 7.89 Å", "energy_meV_per_magnetic_atom": -1.6}, {"order": "spins opposed in all of the Pu–Pu pairs at 4.40 Å, all at 4.48 Å, all at 6.51 Å and none at 7.89 Å", "energy_meV_per_magnetic_atom": -1.5}, {"order": "parallel spins", "energy_meV_per_magnetic_atom": 0}]}, "ground_state": {"method": "r²SCAN+rVV10", "program": "dft", "energy_above_hull_meV_per_atom": 85}, "notes_on_the_results": {"notes": ["By their coarse meshes of k-points, the list's energies can be several meV off.", "Spins are opposed in all of the Pu–Pu pairs at 4.40 Å and in all at 4.48 Å.", "This is the lowest state found from 21 collinear starts. The list's distances and energies, per Pu, are from rougher runs with fewer k-points, on the structure relaxed from parallel spins. With the full k-points, and relaxed only where that promised a gain, this state lies 1.7 meV per Pu below parallel spins. Relaxing this order promised next to no gain, so its structure is the one to which the parallel start relaxed. The list leaves out further states, from −1.4 up."]}}